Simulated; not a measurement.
{"formula": "Ni8As2P", "space_group": "C2/m", "property": "Bader charges", "method": {"name": "r²SCAN, with Bader's analysis of the density", "program": "our DFT code", "known_error": "In our tests on over 100 crystals, our DFT code's and VASP's mean charges of an element differed by 0.01 e in the median, and by about 0.3 e at most, in perchlorates, where our DFT code's match a calculation with all the electrons."}, "notes": ["Sites are numbered by element in the order of the structure's list, and are given only where an element's atoms differ by 0.05 e or more.", "A Bader charge is not an oxidation state: in a salt it's usually smaller, and in an alloy it also counts how the atoms share the space.", "Our own script averages the atoms' charges, and gives any maximum of the density on a bond between two like atoms of a non-metal or metalloid to those atoms.", "Electrons between the atoms, as in an electride, count as an atom's unless the density has a maximum there."], "values": {"mean_charges_e": {"Ni": 0.1, "As": -0.25, "P": -0.32}, "charges_of_unlike_sites_e": {"Ni1": 0.05, "Ni2": 0.1, "Ni3": 0.18, "Ni4": 0.08}, "mean_basin_volumes_Å3": {"Ni": 10.5, "As": 14.2, "P": 12.3}}, "structure": {"cell": {"a": 12.767, "b": 3.754, "c": 5.722, "beta": 114.22}, "sites": [["Ni", "4i", 0.0856, 0, 0.4309], ["Ni", "4i", 0.166, 0, 0.939], ["Ni", "4i", 0.3085, 0, 0.7141], ["Ni", "4i", 0.4716, 0, 0.181], ["As", "4i", 0.3255, 0, 0.3264], ["P", "2a", 0, 0, 0]], "relaxed_in": "r²SCAN", "starting_structure": "a calculated one from the Alexandria database"}, "ground_state": {"method": "r²SCAN", "program": "our DFT code", "energy_above_hull_meV_per_atom": 34, "magnetic_order": "none"}, "run_times": {"this_property": ["Our DFT code, r²SCAN single point with Bader charges (11 atoms, 972 k-points): 46 s on 16 vCPUs (AMD EPYC)."]}}